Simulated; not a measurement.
{"formula": "UPb", "space_group": "I4_1/amd", "property": "electron–phonon coupling and superconductivity", "method": {"name": "An attempt at harmonic phonons and their coupling to the electrons by linear response in r²SCAN, without spin–orbit coupling", "program": "dft", "known_error": "In our tests, several metals that have been made had an imaginary phonon in PBEsol, and of the 48 that didn't, three had one in r²SCAN. None of those had U or a heavier element."}, "notes": ["The run wasn't on the structure given, but on the one to which it relaxes again in r²SCAN without moments.", "The remaining notes are on the crystal's structure and ground state.", "A real form can lie above another if it is made at high pressure or temperature. DFT can also misrank two forms, as r²SCAN puts rutile above anatase, and hcp Co above bcc.", "A partly filled 5f shell has several states in r²SCAN, and a calculation can end in one that is up to 0.1 eV per atom above the lowest, with another gap and another ranking of the magnetic orders. In our tests, r²SCAN's volumes for metals with moments on uranium ran from 4% too small to 7% too large.", "DFT can miss strong correlation in the 5f bands of uranium, so the real states at the Fermi level may be quite different.", "r²SCAN can give a metal moments that are too large, or that the real one lacks, and can choose the wrong order."], "caution": "The crystal's structure or ground state is in some doubt; see the notes after the results.", "values": {"electron_phonon_coupling_lambda": null, "superconducting_temperature_K": null}, "structure": {"origin_choice": 2, "cell": {"a": 4.617, "c": 11.023}, "sites": [["U", "4a", 0, 0.75, 0.125], ["Pb", "4b", 0, 0.25, 0.375]], "relaxed_in": "r²SCAN", "starting_structure": "a measured one from the Crystallography Open Database"}, "ground_state": {"method": "r²SCAN", "program": "dft", "energy_above_hull_meV_per_atom": 87, "magnetic_order": "antiferromagnetic"}, "notes_on_the_results": {"notes": ["No value is given. The ground state has moments, which a run in PBEsol didn't keep, and this calculation is of the crystal without them. r²SCAN treats the f electrons of U as ordinary band electrons, which is wrong where they are nearly localised.", "In r²SCAN it has an imaginary harmonic phonon, of 6.6i meV at q = (0, 0, 1) in the reciprocal axes of the cell that is given. The crystal may distort, or be held by its atoms' own motion, or the functional may be wrong. Over the two modes of that frequency, U has 71% of the atoms' mean square displacement and Pb 29%. That displacement is 100% in the plane of a and b. Of the mean square motion between U and its nearest neighbours (Pb and U), 27% is along the bonds and the rest across them.", "The remaining notes are on the crystal's structure and ground state.", "Its volume ends 7% larger than in the measured structure from which it began, which is beyond the usual error.", "The crystal lies 87 meV per atom above another structure of this formula, one built by analogy in space group P4/mmm.", "The ground state's moments on uranium are the spins alone, without the orbital moments that spin–orbit coupling brings. The real moments on uranium, and their order, may be quite different, and in many such metals they vanish.", "Relaxing the crystal in its magnetic order failed or led to another order, so its structure is not its own minimum."]}, "run_times": {"this_property": ["r²SCAN single point (4 atoms, 75 k-points): 3 s on 4 vCPUs (AMD EPYC).", "r²SCAN relaxation, 2 runs (4 atoms, 400 k-points): 16 s (3 steps) and 28 s (6 steps) on 4 vCPUs (AMD EPYC).", "r²SCAN relaxation (4 atoms, 2,025 k-points, 4 steps): 35 s on 16 vCPUs (Intel Xeon).", "r²SCAN DFPT electron–phonon coupling with its ground state, Boltzmann resistivity and Eliashberg equations, stopped early after an imaginary phonon (4 atoms, 432 k-points, 16-point q-mesh): 10 min on 16 vCPUs (Intel Xeon).", "Together these used 2.9 vCPU-hours."]}}